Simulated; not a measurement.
{"material": "amorphous Zn₅₆Ga₂₉Zr₁₅ oxide", "family": "amorphous oxide semiconductors", "design": {"base": "Zn", "second": "Zr", "second_percent": 15, "third": "Ga", "third_percent": 29, "fourth": null, "fourth_percent": 0}, "nominal_atomic_percent": {"Ga": 12.64, "O": 56.43, "Zn": 24.4, "Zr": 6.54}, "method": "One cell of this glass, which learned potentials quenched from the melt and DFT then relaxed. One cell's values scatter about the glass's. Springs kept the hot anions from pairing. So fast a quench leaves more disorder than a real glass has, and the composition may really crystallise or unmix. VASP then calculated the cells in r²SCAN+rVV10 at one k-point, without spin. A cell counts as relaxed if no force is over 0.15 eV/Å. A learned potential proposes how the ions follow a strain or a field, and directions in which it slides are pinned. That can leave one cell's modulus a fifth too high. The moduli are Voigt's averages, an upper bound. Neighbours are counted within 1.32 times the cation's usual distance to its three nearest anions, and their means are over the cations. The mean bond length averages each kind of bond's median. The formation energy is from the elements' crystals and molecules, whose runs had their own cutoff and k-meshes, with no correction. The electrons' responses are plain r²SCAN's. ε∞ is from our DFT code, by perturbation theory on a 3×3×3 mesh, with the cells as VASP had relaxed them. The ions' part of κ is VASP's, with Born charges from a finite field at one k-point. The spectrum is VASP's, of independent electrons on a 3×3×3 mesh, with the empty bands raised by HSE06's shift. Tauc's line is fitted where α is 30,000 to 200,000 per cm, and no gap is given where it ends well below the cells' lowest transitions. The index is at 633 nm, from our DFT code's ε∞, with that spectrum's dispersion.", "check_against_measurements": {"summary": "Against measurements on dense films and bulk glasses of oxides and oxynitrides, this method's mean error, and its root-mean-square error in a change, were: density 1% low and 5% (45 cases); Young's modulus 18% low and 21% (29 cases); index 1% high and 3% (34 cases); dielectric constant κ 3% low and 37% (76 cases); Tauc gap 13% low and 23% (31 cases, and 1 with no value). Over amorphous materials of all sorts, they were 1% high and 2% for 50 bond lengths, and 1% high and 13% for 53 coordination numbers. No formation energy or thermal conductivity was compared. Those cases had ε∞ from VASP's finite field at one k-point, so the index and κ with our DFT code's ε∞ haven't been compared with measurements.", "properties": {"density": {"bar": "met", "least_change_taken_as_resolved": "12%"}, "Young's modulus": {"bar": "missed, with an error in a change of 21% (23% among films), against a bar of 11% and 64% for predicting no change", "least_change_taken_as_resolved": "26%"}, "refractive index": {"bar": "missed, with an error in a change of 4.1% among films, against a bar of 3.5% and 19% for predicting no change", "least_change_taken_as_resolved": "7%"}, "dielectric constant κ": {"bar": "missed, with an error in a change of 37% (45% among films), against a bar of 15% and 90% for predicting no change", "least_change_taken_as_resolved": "57%"}, "mean bond length": {"bar": "missed, with an error in a change of 2.7% among films, against a bar of 2% and 22% for predicting no change", "least_change_taken_as_resolved": "4%"}, "mean coordination number": {"bar": "missed, with an error in a change of 13% (15% among films), against a bar of 10% and 69% for predicting no change", "least_change_taken_as_resolved": "17%"}}}, "atoms_in_the_cell": {"Ga": 14, "O": 58, "Zn": 25, "Zr": 6}, "density_g_per_cm3": 5.343, "youngs_modulus_gpa": 88.283, "mean_coordination": 4.444, "mean_bond_length_angstrom": 1.977, "formation_energy_ev_per_atom": -2.035, "static_dielectric_constant": 14.207, "refractive_index": 2.023, "bulk_modulus_gpa": 95.924, "shear_modulus_gpa": 32.78, "electronic_dielectric_constant": 3.948, "hse06_gap_between_levels_at_gamma_ev": 3.266, "failures": [], "structure_from_the_learned_potential": {"cubic_cell_side_angstrom": 10.994, "positions_angstrom": {"Ga": [[10.455, 5.424, 5.859], [2.423, 3.93, 2.257], [3.507, 9.851, 4.814], [0.304, 10.952, 3.301], [6.462, 1.436, 3.574], [4.442, 1.683, 5.932], [4.902, 4.063, 4.384], [7.503, 7.919, 7.155], [9.558, 10.171, 5.922], [2.415, 8.934, 2.257], [1.275, 5.988, 9.856], [5.518, 5.104, 1.582], [9.194, 2.293, 1.934], [3.58, 4.056, 10.326]], "O": [[5.483, 5.775, 4.761], [9.511, 6.558, 2.957], [8.03, 9.166, 5.948], [3.665, 3.488, 5.709], [6.859, 7.756, 3.285], [3.56, 3.276, 8.71], [10.595, 9.858, 10.368], [0.602, 4.336, 9.435], [1.107, 4.733, 5.227], [8.315, 3.522, 9.668], [0.897, 7.275, 8.534], [10.185, 0.614, 1.885], [4.889, 0.951, 10.492], [9.846, 5.423, 7.643], [2.662, 9.335, 6.415], [5.046, 6.877, 1.395], [4.913, 8.666, 4.845], [7.748, 6.471, 6.033], [2.302, 2.529, 3.425], [5.965, 2.629, 4.962], [10.864, 9.982, 7.236], [7.536, 9.31, 0.701], [4.237, 9.708, 1.871], [10.789, 6.591, 10.864], [2.124, 0.418, 0.868], [2.422, 8.528, 0.354], [7.94, 0.029, 8.951], [1.353, 5.4, 2.268], [3.078, 5.845, 10.131], [2.508, 1.314, 6.469], [5.151, 1.906, 2.365], [3.056, 10.639, 8.854], [0.015, 1.535, 4.456], [0.188, 7.151, 5.402], [8.257, 2.27, 3.497], [2.774, 7.683, 3.632], [2.432, 3.303, 0.534], [5.717, 8.203, 7.493], [8.464, 8.164, 8.722], [0.518, 8.996, 2.204], [5.845, 4.932, 7.879], [7.0, 4.814, 2.558], [8.253, 3.02, 7.082], [7.848, 1.551, 0.848], [3.162, 6.38, 6.78], [5.365, 0.992, 7.373], [9.14, 4.561, 4.898], [4.464, 0.429, 4.585], [10.529, 1.83, 9.818], [10.871, 2.893, 6.673], [5.381, 4.062, 0.015], [10.283, 3.597, 1.365], [2.179, 10.492, 3.552], [10.215, 9.83, 4.279], [5.034, 8.986, 10.077], [4.133, 4.551, 2.749], [7.118, 10.756, 3.28], [8.612, 0.741, 6.041]], "Zn": [[6.597, 4.199, 9.416], [10.488, 5.519, 1.632], [1.63, 6.175, 3.982], [7.28, 1.106, 7.401], [0.361, 8.439, 0.322], [4.075, 1.438, 8.779], [1.661, 10.829, 7.422], [4.915, 7.082, 6.158], [7.002, 9.48, 9.903], [6.732, 9.354, 4.506], [3.973, 4.626, 7.366], [7.42, 4.737, 6.785], [8.55, 1.519, 10.058], [4.708, 7.192, 3.44], [8.337, 10.65, 1.731], [9.626, 9.919, 8.786], [9.881, 6.911, 8.996], [3.45, 0.982, 2.767], [4.519, 9.502, 8.167], [0.568, 3.11, 10.98], [3.999, 7.431, 10.831], [6.04, 8.756, 1.7], [0.342, 0.401, 0.144], [5.94, 1.999, 0.658], [10.401, 8.093, 3.541]], "Zr": [[1.649, 7.633, 6.751], [1.55, 2.696, 5.336], [9.274, 2.467, 5.282], [3.616, 10.442, 10.973], [7.759, 6.08, 3.887], [9.991, 3.474, 8.451]]}}, "structure_relaxed_by_dft": {"cubic_cell_side_angstrom": 10.829, "positions_angstrom": {"Ga": [[10.031, 5.53, 5.809], [2.499, 4.064, 2.231], [3.466, 9.568, 4.746], [0.288, 0.011, 3.165], [6.343, 1.187, 3.709], [4.314, 1.539, 5.902], [4.968, 3.699, 4.125], [7.484, 7.609, 7.053], [9.395, 9.978, 5.789], [2.359, 8.898, 2.22], [1.302, 5.887, 9.673], [5.544, 5.206, 1.425], [8.973, 2.297, 1.918], [3.586, 4.036, 10.089]], "O": [[5.816, 5.223, 4.894], [9.393, 6.485, 2.893], [7.926, 8.906, 5.86], [3.646, 3.391, 5.495], [6.638, 7.437, 3.198], [3.504, 3.234, 8.482], [10.38, 9.697, 10.214], [0.744, 4.191, 9.325], [0.934, 4.71, 5.261], [8.249, 3.51, 9.623], [0.935, 7.26, 8.458], [9.979, 0.641, 1.773], [4.728, 1.107, 10.516], [9.844, 5.344, 7.664], [2.863, 9.276, 6.555], [5.003, 6.935, 1.182], [4.873, 8.361, 4.8], [8.047, 6.236, 5.936], [2.291, 2.619, 3.329], [5.987, 2.348, 5.2], [10.743, 9.745, 7.056], [7.425, 9.086, 0.632], [4.143, 9.703, 1.902], [10.65, 6.453, 10.72], [2.019, 0.419, 1.129], [2.408, 8.446, 0.322], [7.798, 0.048, 8.792], [1.385, 5.49, 2.258], [3.12, 5.822, 9.86], [2.452, 1.303, 6.352], [5.095, 2.226, 2.686], [2.495, 0.046, 9.041], [0.025, 1.562, 4.319], [0.143, 7.182, 5.331], [8.059, 2.101, 3.489], [2.69, 7.681, 3.661], [2.521, 3.312, 0.557], [5.706, 7.843, 7.376], [8.334, 8.033, 8.641], [0.484, 8.924, 2.141], [5.708, 4.927, 7.742], [7.013, 4.623, 2.301], [8.098, 2.971, 7.033], [7.622, 1.536, 0.858], [3.055, 6.297, 6.53], [5.137, 0.61, 7.358], [9.044, 4.361, 4.697], [4.474, 0.317, 4.495], [10.38, 1.785, 9.703], [10.713, 2.661, 6.644], [5.352, 4.049, 10.796], [10.163, 3.541, 1.404], [2.089, 10.339, 3.663], [9.892, 9.782, 4.079], [4.843, 9.088, 9.665], [4.17, 4.851, 2.768], [6.893, 10.387, 3.087], [8.353, 0.646, 5.915]], "Zn": [[6.604, 4.202, 9.18], [10.357, 5.434, 1.611], [1.536, 6.125, 4.055], [7.069, 1.111, 7.281], [0.377, 8.299, 0.286], [3.915, 1.416, 8.725], [1.529, 10.8, 7.391], [4.915, 6.751, 6.006], [6.865, 9.308, 9.688], [6.684, 9.028, 4.432], [3.858, 4.555, 7.13], [7.017, 4.47, 6.392], [8.369, 1.507, 9.933], [4.53, 7.043, 3.231], [8.291, 10.431, 1.604], [9.468, 9.779, 8.613], [9.701, 6.781, 9.0], [3.31, 0.987, 2.756], [4.661, 9.443, 7.689], [0.64, 3.027, 0.077], [3.987, 7.454, 10.432], [5.932, 8.806, 1.749], [0.369, 0.4, 0.081], [5.792, 2.181, 0.843], [10.24, 8.026, 3.49]], "Zr": [[1.616, 7.649, 6.691], [1.508, 2.745, 5.238], [9.126, 2.363, 5.23], [3.456, 10.394, 10.766], [7.691, 5.826, 3.733], [9.899, 3.406, 8.358]]}}, "run_times": ["r²SCAN response to a field in our DFT code, 4 runs (99 to 103 atoms): 27 to 31 s each on one H100."]}